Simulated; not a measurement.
{"formula": "Si(CN2)2", "space_group": "Pn-3m", "property": "electronic permittivity and Born charges", "method": {"name": "HSE06 perturbation theory, with the ions held, on the structure from r²SCAN", "program": "dft", "known_error": "In our tests of HSE06 on 19 crystals without moments, the electronic permittivity was typically 2% from the measured one, and at worst 35% too low."}, "notes": ["The indices and the reflectance, at normal incidence, hold well below the gap and above the vibrations, and the polarisability is by Clausius and Mossotti's relation.", "Tensors have x along a and y in the plane of a and b, and a Born tensor is that of the atom at its site's listed position, with a row for each direction of the field.", "The remaining notes are on the crystal's structure and ground state.", "The gap in r²SCAN is typically 20 to 30% too narrow, by our tests."], "caution": "Some of these results are doubtful; see the notes after them.", "structure": {"origin_choice": 2, "cell": {"a": 6.641}, "sites": [["Si", "2a", 0.25, 0.25, 0.25], ["C", "4b", 0, 0, 0], ["N", "8e", 0.1043, 0.1043, 0.1043]], "relaxed_in": "r²SCAN", "starting_structure": "a calculated one from the Materials Project"}, "values": {"electronic_permittivity": 2.43, "refractive_index": 1.56, "principal_refractive_indices": [1.559, 1.559, 1.559], "birefringence": 0.0, "reflectance_below_the_gap": 0.048, "electronic_polarisability_Å3_per_formula_unit": 11.3, "electronic_permittivity_tensor": [[2.43, 0, 0], [0, 2.43, 0], [0, 0, 2.43]], "born_charges_e": [{"site": "Si", "mean": 5.27}, {"site": "C", "mean": 2.25, "tensor": [[2.25, 2.06, 2.06], [2.06, 2.25, 2.06], [2.06, 2.06, 2.25]]}, {"site": "N", "mean": -2.44, "tensor": [[-2.44, -1.61, -1.61], [-1.61, -2.44, -1.61], [-1.61, -1.61, -2.44]]}]}, "ground_state": {"method": "r²SCAN", "program": "dft", "energy_above_hull_meV_per_atom": 222, "magnetic_order": "none"}, "notes_on_the_results": {"notes": ["The structure's stability wasn't tested in HSE06. In r²SCAN a vibration at Γ is imaginary, at 64i cm⁻¹."]}, "run_times": {"this_property": ["HSE06 single point (14 atoms, 3×3×3 k-mesh): 13 s on 16 vCPUs (Intel Xeon).", "HSE06 DFPT permittivity and Born charges with their ground state (14 atoms, 3×3×3 k-mesh, 4×4×4 k-mesh for the field's response in a reduced basis, 2×2×2 k-mesh for the exact exchange in that response): 6.9 min on 16 vCPUs (AMD EPYC).", "Together these used 1.9 vCPU-hours."]}}